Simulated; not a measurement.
{"formula": "Ni2Sn", "space_group": "P6_3/mmc", "property": "relaxed structure and formation energy", "method": {"name": "r²SCAN", "program": "dft", "known_error": "On alloys and other crystals with few anions or none in our tests, it missed measured formation enthalpies by 0.05 eV per atom and volumes by 1.5% on average. Its competing phases and elements may have used any of our builds. Put on one zero, their energies agreed within 0.13 meV per atom in nine of ten, but about one magnetic run in fifty ended in another state."}, "notes": ["A learned potential took the relaxation's first steps, and DFT finished it. No distortion of lower symmetry was looked for, except any that an order of spins or orbitals brings, so the crystal may be unstable against one.", "The values with spin–orbit coupling rest on a further run, with no atom moved. All the others leave it out.", "The hull is built from a list of measured and predicted phases of these elements, in the same method. Most of those were relaxed by a learned potential and then loosely by DFT, which in a few left the potential's cell as it was.", "In our tests the cohesive energies of 22 transition metals missed by 0.4 eV per atom on average, and a compound carries its elements' errors in proportion.", "The states at the Fermi level are averaged over about 0.1 eV.", "A label such as Ni1 counts that element's sites, in the structure's order.", "The formation energy is relative to ferromagnetic fcc Ni and grey Sn.", "r²SCAN puts grey tin, the reference for Sn, about 0.1 eV per atom too far below white tin, the metal (against the real difference in Mehl et al., arXiv:2010.07168). So a metal's formation energy can be about 0.1 eV too high for each Sn atom, as our fit to measured intermetallics also finds, with a wide scatter. That changes its energy above the hull only where elemental Sn is a competing phase."], "values": {"formation_energy_eV_per_atom": -0.095, "energy_above_hull_meV_per_atom": 84, "cohesive_energy_eV_per_atom": 4.28, "band_gap_eV": 0.0, "states_at_fermi_level_per_eV_per_atom": 0.6, "unenhanced_sommerfeld_coefficient_mJ_per_K2_per_mol_of_atoms": 1.42, "density_g_per_cm3": 9.61, "volume_Å3_per_atom": 13.59, "magnetic_order": "none", "formation_energy_with_spin_orbit_eV_per_atom": -0.093, "band_gap_with_spin_orbit_eV": 0.0, "states_at_fermi_level_with_spin_orbit_per_eV_per_atom": 0.6, "dimensions_of_bonding": 3, "is_polar": false, "nearest_neighbours_Å": {"Ni–Sn": 2.45, "Ni–Ni": 2.61}, "neighbours": {"Ni1": "8 Ni (2 at 2.61 and 6 at 2.78 Å) and 6 Sn at 2.78 Å", "Ni2": "5 Sn (3 at 2.45 and 2 at 2.61 Å) and 6 Ni at 2.78 Å", "Sn": "11 Ni (3 at 2.45, 2 at 2.61 and 6 at 2.78 Å)"}, "shortest_distances_of_other_pairs_Å": {"Sn–Sn": 3.58}, "lowest_mixture_of_other_formulas": [{"formula": "Ni3Sn2", "space_group": "Pnma", "share_of_atoms": 0.833, "formation_energy_eV_per_atom": -0.215, "structure_is_from": "the Materials Project"}, {"formula": "Ni", "share_of_atoms": 0.167}], "energy_above_that_mixture_meV_per_atom": 84}, "structure": {"cell": {"a": 4.245, "c": 5.227}, "sites": [["Ni", "2a", 0, 0, 0], ["Ni", "2c", "1/3", "2/3", 0.25], ["Sn", "2d", "1/3", "2/3", 0.75]], "relaxed_in": "r²SCAN", "before_relaxation": {"source": "a calculated one from the Open Quantum Materials Database", "space_group": "P6_3/mmc", "cell": {"a": 4.287, "c": 5.282}, "sites": [["Ni", "2a", 0, 0, 0], ["Ni", "2c", "1/3", "2/3", 0.25], ["Sn", "2d", "1/3", "2/3", 0.75]]}}, "notes_on_the_results": {"notes": ["No other structure of this formula was found to lie lower.", "The relaxed crystal is itself among the listed phases, one built by analogy.", "No lower state came from starting with parallel or opposed spins."]}, "run_times": {"relaxation_and_ground_state": ["The learned potential PET-OMat, first guess at the structure, which DFT may not use (6 atoms): 9 s on 4 vCPUs (AMD EPYC).", "r²SCAN single point, 11 runs: from 5 s (6 atoms, 135 k-points, spin-polarised) to 38 s (12 atoms, 324 k-points, spin-polarised, light settings) on 4 vCPUs, summing to 1.9 min.", "r²SCAN single point, 3 runs (12 atoms, spin-polarised, light settings): from 8 s (350 k-points) to 14 s (432 k-points) on 16 vCPUs (AMD EPYC), summing to 31 s.", "r²SCAN relaxation (6 atoms, 567 k-points, 6 steps): 4 s on 16 vCPUs (AMD EPYC).", "r²SCAN single point with band energies (6 atoms, 648 k-points, bands at 228 k-points): 4 s on 16 vCPUs (AMD EPYC).", "r²SCAN single point with density of states (6 atoms, 294 k-points, 2,352-point k-mesh for the density of states): 11 s on 4 vCPUs (Intel Xeon).", "r²SCAN+SOC single point with density of states (6 atoms, 294 k-points, 2,352-point k-mesh for the density of states): 10 s on 16 vCPUs (AMD EPYC).", "Together these used 22 vCPU-minutes."]}}